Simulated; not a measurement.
{"formula": "As2SeS2", "space_group": "P2_1/c", "property": "point defect", "of": {"defect": "S on As's site", "site": ["As", "4e", 0.053, 0.1288, 0.2786]}, "method": {"name": "r²SCAN+rVV10 supercell at one k-point, searched from several starting structures in PBEsol, corrected for its size, and set against HSE06's band edges", "program": "VASP 6.6.1, with our DFT code for the band edges and the permittivity, and pydefect 0.10.1 for the correction"}, "notes": ["Charges from +1 to −1 were calculated, in a supercell of 60 atoms whose images lie 9.5 Å apart. There, at one mean-value k-point, away from Γ, VASP relaxed twelve defect structures with PBEsol, and then, with r²SCAN+rVV10, the best at each charge that the defect held. A relaxation stops, often at its first step in the second functional, once it is predicted to gain under 4 meV more in the first or 8 meV in the second, and that gain is counted. One that runs out of steps may have up to 50 meV left. The size correction (after Kumagai and Oba) uses a static permittivity of 7.8 to 15.4 by axis. Of two sites it is on the one that is lowest at a charge of +1, by 0.46 eV in PBEsol. Its other charges were started only there, and on another site its levels may differ.", "Only the nearest neighbours are listed, so longer bonds may be left out.", "The remaining notes are on the crystal's structure and ground state.", "The gap in r²SCAN+rVV10 is typically 20 to 30% too narrow, by our tests."], "caution": "The crystal's structure or ground state is in some doubt; see the notes after the results.", "structure": {"cell": {"a": 4.483, "b": 9.459, "c": 11.922, "beta": 107.48}, "sites": [["As", "4e", 0.053, 0.1288, 0.2786], ["As", "4e", 0.288, 0.673, 0.9832], ["Se", "4e", 0.1803, 0.0825, 0.6633], ["S", "4e", 0.0603, 0.7044, 0.5987], ["S", "4e", 0.3688, 0.6313, 0.3831]], "relaxed_in": "r²SCAN+rVV10", "starting_structure": "a calculated one from the Materials Project"}, "values": {"host_band_gap_eV": 1.79, "stable_charges": [1, -1], "further_charges_may_be_stable": true, "transition_levels": [{"charges": "+1/-1", "above_valence_band_eV": 0.97, "below_conduction_band_eV": 0.82}], "formation_energy_with_fermi_level_at_valence_band_top_eV": {"+1": 0.1, "0": 1.11, "-1": 2.05}, "formation_energy_with_fermi_level_in_mid_gap_eV": 1.0, "growth_for_these_energies": {"favours_the_defect": "most", "chemical_potentials_from_elements_at_0_K_eV": {"S": -0.05, "As": -0.35}, "in_equilibrium_with": ["the phases into which the crystal would decompose, in its place", "elemental Se", "solid As₂S₃ from the Materials Project", "solid As₂Se₂S from our own calculations"]}, "opposite_growth": {"chemical_potentials_from_elements_at_0_K_eV": {"S": -0.21, "As": -0.12}, "in_equilibrium_with": ["the phases into which the crystal would decompose, in its place", "solid As₂S₃ from the Materials Project", "solid As₄S₄ from the Materials Project"], "adds_to_formation_energy_eV": 0.4}, "capture_of_a_carrier": {"charge_before": -1, "captures": "hole", "zero_phonon_line_eV": 0.94, "relaxation_energy_eV": 0.37, "mean_phonon_energy_meV": 15, "huang_rhys_factor": 24.7, "classical_barrier_to_nonradiative_capture_eV": 0.22, "emission_peak_if_radiative_eV": 0.57, "emission_width_at_300_K_eV": 0.33}}, "ground_state": {"method": "r²SCAN+rVV10", "program": "our DFT code", "energy_above_hull_meV_per_atom": 20, "magnetic_order": "none"}, "notes_on_the_results": {"notes": ["Aligned by the mean electrostatic potential, HSE06's valence-band top lies 0.31 eV below r²SCAN+rVV10's, and its conduction-band bottom 0.25 eV above r²SCAN+rVV10's, whose gap is 1.23 eV with the supercell's settings. Unless it is said below, a deep level stays put while those edges move, so its depth changes by that edge's shift.", "The level (+1/−1) takes more than one electron at once, but there the charge 0 lies 0.04 eV higher, so near that a negative U isn't shown.", "At a charge of +1, it has 2 S at 2.04 to 2.08 Å, where As had 2 S at 2.26 to 2.31 Å and 1 Se at 2.45 Å (of which 1 Se is now 2.90 Å away), and lies 0.3 Å off the site, and one Se atom has moved 0.7 Å away from the defect's site, and one S and one Se have formed a bond of 2.33 Å. At a charge of −1, it has 2 S at 2.03 Å, where As had 2 S at 2.26 to 2.31 Å and 1 Se at 2.45 Å (of which 1 Se is now 3.30 Å away), and lies 0.6 Å off the site.", "These energies put the crystal 12 meV per atom above its competing phases of other formulas, which is within the functional's error, so it is taken as level with them, which narrows the chemical potentials' range or fixes them.", "At a charge of −1 the defect can capture a hole from the valence-band top, which frees 0.94 eV. The atoms then move, by 5.9 amu^½ Å in mass-weighted distance, and give 0.37 eV to phonons, so the emission peaks at 0.57 eV. Of that relaxation, 0.04 eV is the correction for the cell's size, mostly for the ions' polarisation beyond it. The motion and its forces are only those within the cell. By the forces that set off that motion, the phonons' mean energy is 15 meV, and so the Huang–Rhys factor is 25. That makes the band 0.18 eV wide at half its height in the cold, and 0.33 eV at 300 K. The two states' parabolas cross 0.22 eV up, which is the classical barrier to capture without light. Any error in HSE06's gap passes into these energies. This capture is at the level (0/−1), 0.94 eV above the valence-band top and 0.86 eV below the conduction-band bottom. That isn't among the levels above, since the state at a charge of 0 misses being stable by 0.04 eV where it comes nearest. In that state, with one unpaired electron and 70% of the atoms' spin on one Se and one S, it has 2 S at 2.05 Å, where As had 2 S at 2.26 to 2.31 Å and 1 Se at 2.45 Å (of which 1 Se is now 2.93 Å away), and lies 0.3 Å off the site. Stiff modes rule the phonons' mean energy, so the Huang–Rhys factor is a lower bound. In our tests in GaN, this method's emission peaks were 0.15 to 0.9 eV too low.", "The remaining notes are on the crystal's structure and ground state.", "The crystal's relaxation moved far from the starting structure.", "The crystal lies 20 meV per atom above another structure of this formula, one from our own calculations in space group P2_1/c too but with its atoms arranged differently."], "on_the_method": {"known_error": "This sort of defect wasn't checked systematically, but donors' levels deeper than 0.1 eV were 0.4 eV from measured ones on average, and anion vacancies' 0.6 eV; formation energies were 0.5 eV off for Schottky and Frenkel pairs, nearly all in halides, and a like calculation of neutral oxygen vacancies was 0.8 eV off."}}, "run_times": {"this_property": ["Our DFT code, r²SCAN single point (20 atoms, 20 k-points): 13 s on 4 vCPUs (AMD EPYC).", "Our DFT code, r²SCAN single point (20 atoms, 84 k-points): 14 s on 16 vCPUs (AMD EPYC).", "Our DFT code, r²SCAN single point with band energies, 2 runs (20 atoms, 20 k-points): 9 s (bands at 19 k-points) and 15 s (bands at 63 k-points) on 16 vCPUs (AMD EPYC).", "Our DFT code, HSE06 single point with band energies (20 atoms, 45 k-points, bands at 2 k-points): 3.9 min on 32 vCPUs (AMD EPYC).", "Our DFT code, r²SCAN single point with band energies (20 atoms, 48 k-points, bands at 4 k-points): 9 s on 16 vCPUs (AMD EPYC).", "Our DFT code, r²SCAN DFPT Γ-point phonons, permittivity and Born charges with their ground state (20 atoms, 48 k-points, further k-points of its own for the field's response): 2.5 min on 16 vCPUs (AMD EPYC).", "pydefect, finite-size charge corrections, 12 runs: 2 to 3 s each on 4 vCPUs (AMD EPYC), summing to 34 s.", "Its runs, timed or not, include those on the perfect crystal, and any on an element, but not those behind its hull of competing phases."]}}